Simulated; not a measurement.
{"formula": "C7H2Ag2O6", "space_group": "C2/c", "property": "Bader charges", "method": {"name": "r²SCAN+rVV10, with Bader's analysis of the density", "program": "our DFT code", "known_error": "In our tests on over 100 crystals, our DFT code's and VASP's mean charges of an element differed by 0.01 e in the median, and by about 0.3 e at most, in perchlorates, where our DFT code's match a calculation with all the electrons."}, "notes": ["Sites are numbered by element in the order of the structure's list, and are given only where an element's atoms differ by 0.05 e or more.", "A Bader charge is not an oxidation state: in a salt it's usually smaller, and in an alloy it also counts how the atoms share the space.", "Our own script averages the atoms' charges, and gives any maximum of the density on a bond between two like atoms of a non-metal or metalloid to those atoms.", "The remaining notes are on the crystal's structure and ground state.", "r²SCAN+rVV10 puts Cu's and Ag's filled d levels too high, so such a compound's gap is typically 0.8 to 1.5 eV too narrow, and can close."], "values": {"mean_charges_e": {"Ag": 0.72, "H": 0.17, "C": 0.78, "O": -1.21}, "charges_of_unlike_sites_e": {"C1": 0.92, "C2": 0.47, "C3": 0.03, "C4": 1.78}, "mean_basin_volumes_Å3": {"Ag": 18.7, "H": 4.6, "C": 7.5, "O": 13.2}}, "structure": {"cell": {"a": 3.918, "b": 16.32, "c": 11.227, "beta": 97.4}, "sites": [["Ag", "8f", 0.1927, 0.2039, 0.3825], ["H", "8f", 0.2626, 0.4719, 0.5897], ["C", "4e", 0, 0.5452, 0.25], ["C", "8f", 0.1426, 0.4154, 0.1653], ["C", "8f", 0.1425, 0.4982, 0.1598], ["C", "8f", 0.18, 0.1424, 0.9112], ["O", "4e", 0, 0.3744, 0.25], ["O", "4e", 0, 0.6225, 0.25], ["O", "8f", 0.0453, 0.1116, 0.9959], ["O", "8f", 0.1707, 0.2163, 0.8783]], "relaxed_in": "r²SCAN+rVV10", "starting_structure": "a measured one from the Crystallography Open Database"}, "ground_state": {"method": "r²SCAN+rVV10", "program": "our DFT code", "energy_above_hull_meV_per_atom": 276, "magnetic_order": "none"}, "notes_on_the_results": {"notes": ["The remaining notes are on the crystal's structure and ground state.", "Its volume ends 6% smaller and its cell's c ends 6% shorter than in the measured structure from which it began."]}, "run_times": {"this_property": ["Our DFT code, r²SCAN+rVV10 single point with Bader charges (34 atoms, 120 k-points): 29 s on 16 vCPUs (AMD EPYC)."]}}